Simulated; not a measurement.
{"reaction": "[SiMe2]2 → 2 SiMe2", "what": "Splitting the dimer of dimethylsilicon, in the gas", "ligands": {"Me": "methyl"}, "about": "Each species is calculated as one uncharged molecule in vacuum, in its lowest form found, whatever its form in a real solid, liquid or vapour. Molecules are chosen to fill series, and some have never been made.", "series": ["Splitting the dimer of MMe2, in the gas", "Splitting the dimer of SiZ2, in the gas"], "method": {"program": "The DFT code, in Gaussian basis sets, with all electrons and scalar relativity (X2C).", "structures": "Shapes, conformers and spins were searched with the learned potential OrbMol-v2. The lowest few of each spin were then relaxed in PBE0-D3(BJ), which also gave the harmonic vibrations. That used x2c-TZVPPall on C and H, and the energies' basis on other atoms.", "energies": "Single points on those structures, each with a search for lower electronic states, in x2c-TZVPPall (quadruple zeta from K on) with added diffuse functions, and with no counterpoise correction. Open shells are unrestricted, and so is a singlet where that lowers it. Each species has the spin that is lowest in ωB97M-V, which is the main method. ωB97M(2) is a double hybrid.", "CCSD(T)": "On restricted Hartree–Fock orbitals, in x2c-TZVPPall, plus MP2's change on going to x2c-QZVPPall with added diffuse functions. Hf to Hg instead have cc-pwCVTZ-PP and cc-pwCVQZ-PP, with core potentials. The valence is correlated, with any shells just under it, and the rest is frozen. It isn't extrapolated to a complete basis.", "thermal_terms": "An ideal gas at 1 bar, of rigid rotors with PBE0-D3(BJ)'s unscaled harmonic vibrations. The entropy of modes under about 100 cm⁻¹ is damped by Grimme's formula. Only one conformer counts, so entropies and free energies of floppy molecules are rough. All the methods share these terms, and the spin–orbit shift.", "charges_and_bond_orders": "Intrinsic charges and spin populations come from the DFT code's own form of intrinsic atomic orbitals, and bond orders are Wiberg–Mayer indices in similar orbitals.", "spin_orbit_coupling": "Only degenerate radicals' first-order lowering is counted, from their PBE0 orbitals, or for a free atom from the DFT code's built-in PBE atom."}, "check_against_measurements": "This reaction counts as unchecked, as the check had too few cases like it. On 20 measured enthalpies of splitting dimers (halides of Li, Na, K, Al, Ga, In, Sn and Fe, and Al2Me6), ωB97M-V is off by a mean of 5 kJ/mol (3.1%), and passes the marks that were set beforehand.", "check_of_the_search": "Of 139 random reactions that were searched again, with 2.5 times the effort and other random starts, 0 of 263 species and 2 of 32 saddles came out over 4 kJ/mol lower. The largest fall in a barrier was 41 kJ/mol (13%). The reaction enthalpies moved by a mean of 0.1 kJ/mol (0.04%). That leaves out 1 whose repeat hadn't ended.", "products_less_reactants": {"enthalpy_at_298_K_kJ_per_mol": {"ωB97M-V": 202.9, "PBE0-D3(BJ)": 249.4, "r²SCAN-D4": 257.0, "ωB97M(2)": 213.8, "CCSD(T)": 219.2}, "agreement": "The 5 values agree on its sign. They span 54 kJ/mol, or 27% of ωB97M-V's.", "its_parts_kJ_per_mol": {"ωB97M-V electronic energy": 218.5, "spin–orbit shift": 0.0, "PBE0-D3(BJ) zero-point energy": -17.3, "heating to 298 K": 1.7}, "PBE0-D3(BJ)_entropy_at_298_K_J_per_mol_K": 186, "ωB97M-V_Gibbs_energy_at_1_bar_kJ_per_mol": {"298 K": 148, "500 K": 109, "700 K": 70}, "D3(BJ)_dispersion's_part_of_PBE0's_value_kJ_per_mol": 13.0}, "ceilings_on_the_rate": {"method": "A rough ceiling, as no path was searched: the equilibrium constant, times the rate at which the two products would rejoin if every collision of hard spheres 5 Å across did so, and at most kT/h. A barrier to rejoining, a change of spin or the need to line up makes the real rate lower, perhaps by powers of ten. It's the forward rate alone, in the high-pressure limit, so a small molecule at a reactor's pressure can be far slower, and a surface far faster. The rates aren't checked against measurements, and an error of 10 kJ/mol changes one 8-fold at 300 °C. The methods share their entropies, whose error can be tenfold too, and isn't in the spread.", "200 °C": {"log10_of_the_rate_per_s": {"ωB97M-V": -3.0, "PBE0-D3(BJ)": -8.2, "r²SCAN-D4": -9.0, "ωB97M(2)": -4.2, "CCSD(T)": -4.8}, "spread_across_methods_in_powers_of_ten": 6.0, "in_ωB97M-V": {"set_by": "the products' parting", "ΔH_kJ_per_mol": 202, "log10_of_the_prefactor_of_exp(−ΔH/RT)_per_s": 19.3}}, "300 °C": {"log10_of_the_rate_per_s": {"ωB97M-V": 0.9, "PBE0-D3(BJ)": -3.4, "r²SCAN-D4": -4.1, "ωB97M(2)": -0.1, "CCSD(T)": -0.6}, "spread_across_methods_in_powers_of_ten": 4.9, "in_ωB97M-V": {"set_by": "the products' parting", "ΔH_kJ_per_mol": 201, "log10_of_the_prefactor_of_exp(−ΔH/RT)_per_s": 19.2}}, "400 °C": {"log10_of_the_rate_per_s": {"ωB97M-V": 3.6, "PBE0-D3(BJ)": 0.0, "r²SCAN-D4": -0.6, "ωB97M(2)": 2.8, "CCSD(T)": 2.3}, "spread_across_methods_in_powers_of_ten": 4.2, "in_ωB97M-V": {"set_by": "the products' parting", "ΔH_kJ_per_mol": 200, "log10_of_the_prefactor_of_exp(−ΔH/RT)_per_s": 19.2}}}, "species": [{"species": "[SiMe2]2", "name": "dimethylsilicon dimer", "formula": "C4H12Si2", "spin": "singlet", "starts_relaxed": {"by the learned potential": 48, "by DFT, until clearly higher": 1}, "in_PBE0-D3(BJ)": {"bonds_to_the_centre": [{"ligand": "Me", "count": 4, "distances_Å": {"Si–C": 1.875}, "bond_order": 0.95, "relaxed_force_constant_N_per_m": 275, "ligand's_intrinsic_charge_e": -0.24}], "angles_degrees": {"C–Si–C": [114]}, "distance_between_the_centres_Å": 2.141, "bond_order_between_the_centres": 1.82, "centre's_charge_e": {"intrinsic": 0.49, "Bader": 1.91}, "dipole_moment_D": 0.0, "highest_filled_level_eV": -4.82, "orbital_gap_eV": 4.21, "zero_point_energy_kJ_per_mol": 389.3, "entropy_at_298_K_J_per_mol_K": 418, "strongest_harmonic_infrared_bands_[cm⁻¹,km/mol]": [[646, 44], [762, 62], [856, 203], [1450, 44], [3045, 36]], "atoms_Å": "Si 0.000 0.000 0.000; C 0.147 -1.859 0.198; H 1.019 -2.112 0.801; H -0.738 -2.264 0.695; H 0.244 -2.353 -0.771; C -1.399 0.531 -1.129; H -1.390 1.613 -1.268; H -2.365 0.254 -0.702; H -1.317 0.059 -2.110; Si 1.597 1.326 0.524; C 1.447 3.184 0.325; H 0.572 3.435 -0.277; H 2.329 3.591 -0.175; H 1.351 3.679 1.294; C 2.998 0.795 1.651; H 2.990 -0.287 1.789; H 3.964 1.073 1.223; H 2.916 1.266 2.633"}}, {"species": "SiMe2", "name": "dimethylsilicon", "formula": "C2H6Si", "spin": "singlet", "spins_tried": ["singlet", "triplet"], "starts_relaxed": {"by the learned potential": 22, "by DFT, until clearly higher": 2}, "in_PBE0-D3(BJ)": {"bonds_to_the_centre": [{"ligand": "Me", "count": 2, "distances_Å": {"Si–C": 1.896}, "bond_order": 0.97, "relaxed_force_constant_N_per_m": 244, "ligand's_intrinsic_charge_e": -0.29}], "angles_degrees": {"C–Si–C": [98]}, "centre's_charge_e": {"intrinsic": 0.58, "Bader": 1.42}, "dipole_moment_D": 1.38, "highest_filled_level_eV": -5.96, "orbital_gap_eV": 3.87, "zero_point_energy_kJ_per_mol": 186.0, "entropy_at_298_K_J_per_mol_K": 302, "strongest_harmonic_infrared_bands_[cm⁻¹,km/mol]": [[660, 67], [857, 43], [1235, 25], [1244, 35], [3083, 24]], "atoms_Å": "Si 0.000 0.000 0.000; C -0.347 1.862 0.083; H 0.458 2.289 0.701; H -1.287 2.110 0.584; H -0.305 2.357 -0.888; C -0.644 -0.457 1.724; H -0.388 0.280 2.492; H -0.342 -1.452 2.053; H -1.741 -0.457 1.646"}}], "notes_on_the_results": {"remarks": ["The dimer is held by a bond between its centres, with no bridge."]}, "run_times": ["search over shapes, conformers and spins, with the learned potential OrbMol-v2, 2 runs (9 to 18 atoms): 21 to 83 s each on 4 vCPUs (AMD EPYC).", "PBE0-D3(BJ) relaxations and vibrations, in the DFT code (18 atoms): 59 s on 8 vCPUs (AMD EPYC).", "single points in four functionals, with PBE0's charges and bond orders, in the DFT code (18 atoms): 59 s on 8 vCPUs (AMD EPYC).", "PBE0-D3(BJ) relaxations and vibrations, in the DFT code (9 atoms): 17 s on 4 vCPUs (AMD EPYC).", "single points in four functionals, with PBE0's charges and bond orders, in the DFT code (9 atoms): 58 s on 4 vCPUs (AMD EPYC).", "CCSD(T) in a triple-zeta basis, and MP2 in a quadruple-zeta one, in the DFT code (18 atoms): 130 s on 16 vCPUs (AMD EPYC).", "CCSD(T) in a triple-zeta basis, and MP2 in a quadruple-zeta one, in the DFT code (9 atoms): 9 s on 8 vCPUs (AMD EPYC)."]}